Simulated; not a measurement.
{"formula": "RbVF4", "space_group": "Cmmm", "property": "magnetic ground state among collinear orders", "method": {"name": "r²SCAN+U (U = 1 eV on V)", "program": "dft", "known_error": "On oxides and halides with a U in our tests, it told rightly whether a magnet has a net moment or is an antiferromagnet in 158 of 184, missed measured ordered moments by 0.3 μB on average, and gave an order to 10 of 11 that really have none. Its competing phases and elements may have used one too. Put on one zero, their energies agreed within 0.13 meV per atom in nine of ten, but about one magnetic run in fifty ended in another state."}, "notes": ["The moments are spins alone, and a site's is that within a sphere whose radius is about 0.4 of its atom's shortest bond.", "In our tests on five chlorides and bromides, the gap in r²SCAN with a U was up to 1.5 eV too narrow. We have tested no fluoride, whose gap may be several eV too narrow.", "With a U, an order of the d orbitals can distort a crystal far more than it really does."], "caution": "Some of these results are doubtful; see the notes after them.", "values": {"magnetic_order": "antiferromagnetic", "kind_of_order_is_decided_in_this_method": true, "net_moment_μB_per_formula_unit": 0.0, "site_moments_μB": {"V": [1.5, -1.5]}, "list_of_orders": [{"order": "the ground state's order (spins opposed in all of the V–V pairs at 3.90 Å, none at 5.53 Å and all at 6.42 Å)", "energy_meV_per_magnetic_atom": -22}, {"order": "spins opposed in all of the V–V pairs at 3.90 Å, none at 5.53 Å and none at 6.42 Å", "energy_meV_per_magnetic_atom": -22}, {"order": "spins opposed in half of the V–V pairs at 3.90 Å, all at 5.53 Å and all at 6.42 Å", "energy_meV_per_magnetic_atom": -11.7}, {"order": "spins opposed in half of the V–V pairs at 3.90 Å, all at 5.53 Å and none at 6.42 Å", "energy_meV_per_magnetic_atom": -11.7}, {"order": "parallel spins", "energy_meV_per_magnetic_atom": 0}]}, "structure": {"cell": {"a": 5.5, "b": 5.529, "c": 6.426}, "sites": [["Rb", "2a", 0, 0, 0], ["V", "2c", 0.5, 0, 0.5], ["F", "4f", 0.25, 0.25, 0.5], ["F", "4l", 0, 0.5, 0.2054]], "relaxed_in": "r²SCAN+U (U = 1 eV on V)", "starting_structure": "a calculated one from the Materials Cloud three-dimensional crystals database, as copied in the data set Massive Atomic Diversity"}, "ground_state": {"method": "r²SCAN+U", "program": "dft", "energy_above_hull_meV_per_atom": 28}, "notes_on_the_results": {"notes": ["By their coarse meshes of k-points, the list's energies can be several meV off.", "The crystal's structure is within 0.1 Å of space group P4/mmm.", "The crystal's relaxation began in space group P4/mmm with 6 atoms in the primitive cell, and didn't keep that symmetry.", "The crystal lies 28 meV per atom above another structure of this formula, one built by analogy with a form of RbMnF₄, in space group Pbcm.", "Spins are opposed in all of the V–V pairs at 3.90 Å and in none at 5.50 Å. The pairs that F bridges at over 140° are V–F–V at 3.90 Å (180°), all opposed.", "This is the lowest state found from eight collinear starts. The list's distances and energies, per V, are from rougher runs with fewer k-points, on the structure relaxed from parallel spins. With the two compared states relaxed and with the full k-points, this state lies 22 meV per V below parallel spins. The list leaves out further states, from −11.4 up.", "The electrons with a U may settle in several states, and this is the lowest that a search found in this cell. The orbitals with a U have less symmetry than the starting structure, and the atoms were free to follow. A run that starts from free atoms' orbitals, with high parallel spins, ends instead in a metal. That lies 47 meV per atom above the lowest state that a search of the orbitals finds, with both on a starting guess that a learned potential had relaxed and DFT hadn't."]}}